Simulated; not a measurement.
{"formula": "K3CeY3Te8", "space_group": "R-3m", "property": "electric field gradients and quadrupole couplings", "method": {"name": "r²SCAN+rVV10", "program": "dft", "known_error": "In our tests on 74 crystals, 83 quadrupole couplings of various elements lay typically 10% from the measured ones, and within 25% four times in five, though small ones can be far off."}, "notes": ["The gradients are for atoms at rest. Vzz is the tensor's principal value of largest size. A coupling is the size of eQVzz/h, for the isotope's tabulated quadrupole moment Q (Stone, IAEA, INDC(NDS)-0833, 2021). A site's number counts its element's sites in the structure's order.", "Spin–orbit coupling is left out, which can move the gradients at and beside Ce and Te. In our tests it moved some heavy elements' by next to nothing, and Bi's in Bi₂Se₃ by over half.", "The remaining notes are on the crystal's structure and ground state.", "r²SCAN leaves the 4f electron of trivalent Ce at the Fermi level, which can make an insulator a metal. A partly filled 4f shell has several states in r²SCAN, and a calculation can end in one that is up to 0.1 eV per atom above the lowest.", "Without spin–orbit coupling, a narrow gap in r²SCAN+rVV10 of a compound of Sb, Te, Hg or Tl can be too wide as well as too narrow.", "With spin–orbit coupling a gap in r²SCAN+rVV10 is usually too narrow, so it needn't be nearer the real one than the gap without."], "caution": "Some of these results are doubtful; see the notes after them.", "structure": {"cell": {"a": 8.868, "c": 24.522}, "sites": [["K", "9d", 0.5, 0, 0.5], ["Ce", "3a", 0, 0, 0], ["Y", "9e", 0.5, 0, 0], ["Te", "6c", 0, 0, 0.2627], ["Te", "18h", 0.1655, 0.8345, 0.5963]], "relaxed_in": "r²SCAN+rVV10", "starting_structure": "a calculated one from the Alexandria database"}, "values": {"sites": {"K": {"Vzz_1e21_V_per_m2": -0.85, "asymmetry": 0.26, "Vzz_axis": "along c", "isotope": "39K", "quadrupole_coupling_size_MHz": 1.24, "highest_NQR_line_MHz": 0.625}, "Ce": {"Vzz_1e21_V_per_m2": null}, "Y": {"Vzz_1e21_V_per_m2": 0.2, "asymmetry": 0.26}, "Te1": {"Vzz_1e21_V_per_m2": 0.33, "asymmetry": 0.0}, "Te2": {"Vzz_1e21_V_per_m2": -0.67, "asymmetry": 0.97}}}, "ground_state": {"method": "r²SCAN+rVV10", "program": "dft", "energy_above_hull_meV_per_atom": 52, "magnetic_order": "none"}, "notes_on_the_results": {"notes": ["In 10²¹ V/m², Vzz comes out as +2.3 (asymmetry 0.00) at Ce. That isn't given as a value, since the f shell may be partly filled, and this calculation can't be relied on for which of its orbitals are filled.", "Where the asymmetry is near 1, Vzz's sign and axis say little.", "The remaining notes are on the crystal's structure and ground state.", "Its Ce comes out tetravalent, with no moment, which is doubtful in a compound without N, O, F or Cl: in our tests Ce was trivalent in all 30 such compounds that had a gap and a measured structure, though most of their formulas ask for that. So the real crystal, if it exists, may have moments on Ce, and then a narrower gap or none, whatever the method's usual error."]}, "run_times": {"this_property": ["r²SCAN+rVV10 single point with electric field gradients (15 atoms, 108 k-points): 27 s on 16 vCPUs (Intel Xeon)."]}}